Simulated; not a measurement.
{"formula": "Hf2Pd4Cu3", "space_group": "C2/m", "property": "plasma frequency and Fermi velocity", "method": {"name": "r²SCAN", "program": "The DFT code and BoltzTraP2 26.3.1", "known_error": "In our tests on 28 metals, its plasma frequencies missed the measured ones by 13% in the median and were mostly too high, most of all in the magnets Fe and FeSn, at 1.7 and 2.6 times the measured."}, "notes": ["BoltzTraP2 interpolated the bands from 1214 irreducible k-points. The sums over the Fermi surface are at 300 K, without spin–orbit coupling. The plasma frequency is Drude's, unscreened. All electrons are taken to have one mean free path λ, which isn't calculated. Correlations that make electrons heavier are left out."], "structure": {"cell": {"a": 8.683, "b": 3.926, "c": 8.265, "beta": 107.76}, "sites": [["Hf", "4i", 0.3247, 0, 0.7717], ["Pd", "4i", 0.015, 0, 0.3385], ["Pd", "4i", 0.3392, 0, 0.1109], ["Cu", "2a", 0, 0, 0], ["Cu", "4i", 0.3432, 0, 0.4495]], "relaxed_in": "r²SCAN", "starting_structure": "a calculated one from the Alexandria database"}, "values": {"plasma_frequency_eV": 3.64, "rms_fermi_velocity_1e5_m_per_s": 4.16, "resistivity_times_mean_free_path_1e-16_ohm_m2": 16.8, "lowest_plasma_frequency_eV": 2.97, "highest_plasma_frequency_eV": 4.3, "resistivity_times_mean_free_path_along_best_axis_1e-16_ohm_m2": 12.3, "resistivity_times_mean_free_path_along_worst_axis_1e-16_ohm_m2": 23.7}, "ground_state": {"method": "r²SCAN", "program": "dft", "energy_above_hull_meV_per_atom": 74, "magnetic_order": "none"}, "notes_on_the_results": {"notes": ["The plasma frequency is 4.30 eV along b, 3.52 at 12° from [10−1] and 2.97 at 9° from [101], with a root mean square of 3.64. On their own k-mesh, these sums have 0.44 states per eV and atom at the Fermi level.", "The resistivity times λ is 12.3 × 10⁻¹⁶ Ω m² along b, 17.9 at 16° from [10−1] and 23.7 at 13° from [101], with a harmonic mean of 16.8."]}, "run_times": {"this_property": ["r²SCAN single point with band energies, 6 runs (9 atoms, 320 k-points): from 21 s (bands at 164 k-points) to 39 s (bands at 320 k-points) on 16 vCPUs (Intel Xeon), summing to 2.9 min.", "BoltzTraP2, band interpolation and Boltzmann transport, 3 runs (9 atoms, 5 bands): from 6 s (164 irreducible k-points) to 13 s (1,214 irreducible k-points) on 4 vCPUs (AMD EPYC), summing to 25 s.", "Together these used 49 vCPU-minutes."]}}